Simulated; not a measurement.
{"formula": "SrZr4(AsO4)6", "space_group": "R-3", "property": "point defect", "of": {"defect": "As on Zr's site", "site": ["Zr", "6c", 0, 0, 0.3561]}, "method": {"name": "r²SCAN supercell at one k-point, searched from several starting structures in PBEsol, corrected for its size, and set against HSE06's band edges", "program": "VASP 6.6.1, with our DFT code for the band edges and the permittivity, and pydefect 0.10.1 for the correction"}, "notes": ["The remaining notes are on the crystal's structure and ground state.", "The gap in r²SCAN is typically 20 to 30% too narrow, by our tests."], "caution": "Some of these results are doubtful; see the notes after them.", "structure": {"cell": {"a": 8.992, "c": 24.056}, "sites": [["Sr", "3a", 0, 0, 0], ["Zr", "6c", 0, 0, 0.1469], ["Zr", "6c", 0, 0, 0.3561], ["As", "18f", 0.0073, 0.287, 0.7477], ["O", "18f", 0.0131, 0.1811, 0.0862], ["O", "18f", 0.0019, 0.8111, 0.192], ["O", "18f", 0.0727, 0.2191, 0.4016], ["O", "18f", 0.0805, 0.216, 0.696]], "relaxed_in": "r²SCAN", "starting_structure": "a calculated one from the Materials Project"}, "values": {"host_band_gap_eV": 6.4, "stable_charges": [1, -1], "further_charges_may_be_stable": true, "transition_levels": [{"charges": "+1/-1", "above_valence_band_eV": 3.12, "below_conduction_band_eV": 3.28}], "formation_energy_with_fermi_level_at_valence_band_top_eV": {"+1": -1.43, "-1": 4.81}, "formation_energy_with_fermi_level_in_mid_gap_eV": 1.61, "growth_for_these_energies": {"favours_the_defect": "most", "chemical_potentials_from_elements_at_0_K_eV": {"As": -1.17, "Zr": -8.87}, "in_equilibrium_with": ["solid SrAs₂O₆ from the Materials Project", "solid As₂O₃ from the Materials Project", "solid ZrAs₂O₇ (structure by analogy)"]}, "opposite_growth": {"chemical_potentials_from_elements_at_0_K_eV": {"As": -2.06, "Zr": -9.03}, "in_equilibrium_with": ["O₂ gas at 1000 K and 1 bar", "solid SrAs₂O₆ from the Materials Project", "solid ZrO₂ from the Materials Project"], "adds_to_formation_energy_eV": 0.74}}, "ground_state": {"method": "r²SCAN", "program": "our DFT code", "energy_above_hull_meV_per_atom": 0, "magnetic_order": "none"}, "notes_on_the_results": {"notes": ["Charges from +1 to −3 were calculated, in a supercell of 105 atoms whose images lie 9.6 Å apart. There, at one mean-value k-point, away from Γ, VASP relaxed 21 defect structures with PBEsol, and then, with r²SCAN, the best at each charge that the defect held. A relaxation stops, often at its first step in the second functional, once it is predicted to gain under 4 meV more in the first or 8 meV in the second, and that gain is counted. One that runs out of steps may have up to 50 meV left. The size correction (after Kumagai and Oba) uses a static permittivity of 9.4 to 12.5 by axis. Of two sites it is on the one that is lowest at a charge of +1, by 0.51 eV in PBEsol. Its other charges were started only there, and on another site its levels may differ.", "Aligned by the mean electrostatic potential, HSE06's valence-band top lies 0.81 eV below r²SCAN's, and its conduction-band bottom 0.44 eV above r²SCAN's, whose gap is 5.15 eV with the supercell's settings. Unless it is said below, a deep level stays put while those edges move, so its depth changes by that edge's shift.", "The level (+1/−1) takes more than one electron at once (negative U), and there the charge 0 lies 0.41 eV higher with its hole self-trapped (and its self-interaction taken out).", "At a charge of +1, it has 6 O at 1.85 to 1.89 Å, where Zr had 6 O at 2.05 to 2.11 Å. At a charge of −1, it has 3 O at 1.90 to 1.94 Å, where Zr had 6 O at 2.05 to 2.11 Å (of which 3 O are now 2.45 to 2.53 Å away). At a charge of −3, it has 3 O at 1.77 to 1.93 Å, where Zr had 6 O at 2.05 to 2.11 Å (of which 3 O are now 2.59 to 2.68 Å away), and lies 0.4 Å off the site, and one O atom has moved 1.4 Å off its site.", "The following capture's numbers are only for information, and aren't settled, since one of its two states is never stable. At a charge of 0 the defect can capture an electron from the conduction-band bottom, which frees 3.69 eV. The atoms then move, by 8.1 amu^½ Å in mass-weighted distance, and give 1.58 eV to phonons, so the emission peaks at 2.12 eV. Of that relaxation, 0.38 eV is the correction for the cell's size, mostly for the ions' polarisation beyond it. The motion and its forces are only those within the cell. By the forces that set off that motion, the phonons' mean energy is 59 meV, and so the Huang–Rhys factor is 27. That makes the band 0.72 eV wide at half its height in the cold, and 0.80 eV at 300 K. The two states' parabolas cross 0.71 eV up, which is the classical barrier to capture without light. Any error in HSE06's gap passes into these energies. This capture is at the level (0/−1), 2.71 eV above the valence-band top and 3.69 eV below the conduction-band bottom. That isn't among the levels above, since the state at a charge of 0 misses being stable by 0.41 eV where it comes nearest. In that state the hole traps itself. 28% of its orbital is on one As, with 48% in all on six O nearby. The As's 3 bonds to O, of 1.90 to 1.94 Å, lengthen by between 0.01 and 0.06 Å. Three other bonds of 2.45 to 2.53 Å, each between one As and one O, shorten by between 0.40 and 0.48 Å. Farther out, three O at 2.45 to 2.53 Å move most, by 0.46 to 0.50 Å inwards.", "At a charge of −3, but for the move of the conduction-band bottom to HSE06's, electrons are bound hardly more deeply than in the perfect crystal, if at all, and may lie on the host. So that charge isn't counted. Whether a charge more negative than −1 is stable isn't known, since that turns on an energy that this method can't give.", "These numbers aren't settled, and are only for information. With the Fermi level at the valence-band top, the formation energy came out at 10.09 eV at a charge of −2 and 13.68 eV at −3. Counted from the valence-band top, the runs put the level (−1/−3) at 4.43 eV.", "With the Fermi level at the valence-band top, the formation energy is 2.10 eV at a charge of 0. By these runs that charge is never stable.", "O₂ is taken as no richer than at 1000 K and 1 bar, and all else is at 0 K. With the Fermi level less than 1.43 eV above the valence-band top, or less than 1.59 eV below the conduction-band bottom, its energy is below zero, so it would form until it had pushed the Fermi level back.", "Only the nearest neighbours are listed, so longer bonds may be left out. HSE06 often makes so wide a gap too narrow, by a few tenths of an eV or, in the widest, by over 2 eV, so levels may lie further from one edge or both than is given, and one just inside the true gap may be missed. The edges' error also passes into the formation energies of charged states, and of those with a shallow or localised carrier."], "on_the_method": {"known_error": "This sort of defect wasn't checked systematically, but donors' levels deeper than 0.1 eV were 0.4 eV from measured ones on average, and anion vacancies' 0.6 eV; formation energies were 0.5 eV off for Schottky and Frenkel pairs, nearly all in halides, and a like calculation of neutral oxygen vacancies was 0.8 eV off."}}, "run_times": {"this_property": ["Our DFT code, r²SCAN single point (35 atoms, 16 k-points): 10 s on 4 vCPUs (AMD EPYC).", "Our DFT code, HSE06 single point with band energies (35 atoms, 16 k-points, bands at 2 k-points): 2.6 min on 16 vCPUs (AMD EPYC).", "Our DFT code, r²SCAN single point with band energies (35 atoms, 50 k-points, bands at 4 k-points): 12 s on 16 vCPUs (AMD EPYC).", "Our DFT code, r²SCAN DFPT Γ-point phonons, permittivity and Born charges with their ground state (35 atoms, 16 k-points, further k-points of its own for the field's response): 83 s on 16 vCPUs (AMD EPYC).", "pydefect, finite-size charge corrections, 30 runs: 2 to 5 s each on 4 vCPUs (AMD EPYC), summing to 93 s.", "Its runs, timed or not, include those on the perfect crystal, and any on an element, but not those behind its hull of competing phases."]}}